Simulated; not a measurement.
{"formula": "Fe3Pd2", "space_group": "P4/mmm", "property": "Bader charges", "method": {"name": "r²SCAN, with Bader's analysis of the density", "program": "our DFT code", "known_error": "In our tests on over 100 crystals, our DFT code's and VASP's mean charges of an element differed by 0.01 e in the median, and by about 0.3 e at most, in perchlorates, where our DFT code's match a calculation with all the electrons."}, "notes": ["Sites are numbered by element in the order of the structure's list, and are given only where an element's atoms differ by 0.05 e or more.", "A Bader charge is not an oxidation state: in a salt it's usually smaller, and in an alloy it also counts how the atoms share the space.", "Our own script averages the atoms' charges, and gives any maximum of the density on a bond between two like atoms of a non-metal or metalloid to those atoms.", "Electrons between the atoms, as in an electride, count as an atom's unless the density has a maximum there.", "The remaining notes are on the crystal's structure and ground state.", "r²SCAN puts the magnetic metals Cr, Fe and Co too low in energy beside many of their compounds, so one that has been made can seem unstable, most of all where that element is among its competing phases.", "r²SCAN can give a metal moments that are too large, or that the real one lacks, and can choose the wrong order."], "structure": {"cell": {"a": 2.739, "c": 17.825}, "sites": [["Fe", "1a", 0, 0, 0], ["Fe", "1d", 0.5, 0.5, 0.5], ["Fe", "2g", 0, 0, 0.2071], ["Fe", "2g", 0, 0, 0.4123], ["Pd", "2h", 0.5, 0.5, 0.1031], ["Pd", "2h", 0.5, 0.5, 0.3119]], "relaxed_in": "r²SCAN", "starting_structure": "a guess, made by putting other elements into another crystal's structure, and relaxing or resizing it with learned potentials"}, "values": {"mean_charges_e": {"Fe": 0.39, "Pd": -0.59}, "charges_of_unlike_sites_e": {"Fe1": 0.59, "Fe2": -0.01, "Fe3": 0.58, "Fe4": 0.3}, "mean_basin_volumes_Å3": {"Fe": 11.4, "Pd": 16.4}}, "ground_state": {"method": "r²SCAN", "program": "our DFT code", "energy_above_hull_meV_per_atom": 13, "magnetic_order": "ferromagnetic"}, "run_times": {"this_property": ["Our DFT code, r²SCAN single point with Bader charges (10 atoms, 676 k-points, spin-polarised): 1.7 min on 4 vCPUs (AMD EPYC)."]}}